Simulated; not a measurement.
{"formula": "Si2(CN2)N2", "space_group": "Aea2", "property": "point defect", "of": {"defect": "Co on C's site"}, "method": {"name": "DD-RSH-CAM supercell at one k-point, with the atoms relaxed from where r²SCAN left them after a search in PBEsol, and corrected for its size", "program": "VASP 6.6.1, with our DFT code for the band gap and the permittivities, and pydefect 0.10.1 for the correction", "known_error": "Only four levels of V to Ni in semiconductors were checked, which were 0.5 eV from measured ones on average and up to 1.2; those tests had no relaxation in the hybrid. This method failed a later check on 3d metals on a host atom's site, though it would have passed without the cases in Ge. It missed 4 of 13 measured levels, and we allowed at most a fifth. With each missed one put at a band edge, it was off by 27% of the gap on average, and a guess of mid-gap by 28%. That leaves out 32 more, which it hadn't settled or hadn't been run for. Of the 8 in hosts other than Ge it missed 1, and was off by 19%, against that guess's 23%."}, "notes": ["Charges from +3 to −3 were calculated, in a supercell of 84 atoms whose images lie 10.9 Å apart. There, at one mean-value k-point, away from Γ, VASP relaxed 43 defect structures with PBEsol, and then, with r²SCAN, the best at each charge that the defect held. A relaxation stops, often at its first step in the second functional, once it is predicted to gain under 4 meV more in the first or 8 meV in the second, and that gain is counted. One that runs out of steps may have up to 50 meV left. The size correction (after Kumagai and Oba) uses a static permittivity of 4.9 to 8.8 by axis.", "VASP then relaxed the perfect cell and eight of the defect's structures in DD-RSH-CAM, on the same lattice. The perfect cell's atoms moved by up to 0.06 Å, which gained 0.23 eV, and the defect's structures were given the same moves beforehand. The valence-band top is the perfect cell's highest level, moved by r²SCAN's step from its k-point to the true top. The gap of 7.46 eV is DD-RSH-CAM's by our DFT code on r²SCAN's structure, plus the 0.02 eV by which relaxing widened it at the cell's k-point. DD-RSH-CAM's share of exact exchange falls from 100% at short range to 30% at long range, which is the inverse of the crystal's electronic permittivity, and is half way between at 0.4 Å.", "Only the nearest neighbours are listed, so longer bonds may be left out.", "The remaining notes are on the crystal's structure and ground state.", "The gap in r²SCAN is typically 20 to 30% too narrow, by our tests."], "caution": "Some of these results are doubtful; see the notes after them.", "structure": {"cell": {"a": 5.469, "b": 13.925, "c": 4.85}, "sites": [["Si", "8b", 0.0971, 0.2023, 0], ["C", "4a", 0, 0, 0.0489], ["N", "8b", 0.0286, 0.0856, 0.0551], ["N", "8b", 0.1257, 0.2281, 0.6543]], "relaxed_in": "r²SCAN", "starting_structure": "a calculated one from the Materials Project"}, "values": {"host_band_gap_eV": 7.46, "stable_charges": null, "transition_levels": [{"charges": "+2/+1", "above_valence_band_eV": null, "below_conduction_band_eV": null}, {"charges": "+1/0", "above_valence_band_eV": null, "below_conduction_band_eV": null}, {"charges": "0/-2", "above_valence_band_eV": null, "below_conduction_band_eV": null}, {"charges": "-2/-3", "above_valence_band_eV": null, "below_conduction_band_eV": null}]}, "ground_state": {"method": "r²SCAN", "program": "our DFT code", "energy_above_hull_meV_per_atom": 85, "magnetic_order": "none"}, "notes_on_the_results": {"notes": ["With r²SCAN, VASP also ran the states that are stable or nearly so in a larger supercell, of 168 atoms whose images lie 13.9 Å apart, but at a charge of +2, a carrier that was held in the first cell didn't stay localised there. So they all keep the first cell's energies, of which that state's is less sure than usual.", "As the Fermi level rises through the gap, the defect's charge seems to go from +2 to +1, then 0, then −2, then −3. (+2/+1) isn't settled, and came out 1.25 eV above the valence-band top and 6.21 eV below the conduction-band bottom. (+1/0) isn't settled, and came out 1.37 eV above the valence-band top and 6.09 eV below the conduction-band bottom. (0/−2) isn't settled, and came out 3.96 eV above the valence-band top and 3.51 eV below the conduction-band bottom. It takes more than one electron at once (negative U), and there the charge −1 lies 0.20 eV higher. (−2/−3) isn't settled, and came out 6.70 eV above the valence-band top and 0.77 eV below the conduction-band bottom.", "Counting from the valence-band top, the study from r²SCAN's energies, in HSE06's gap of 5.8 eV, has (+1/0) at 1.14 eV; (0/−1) at 3.04 eV; (−1/−2) at 3.74 eV; (−2/−3) at 5.21 eV. That puts (+1/0) 4.63 eV, (0/−1) 2.73 eV, (−1/−2) 2.03 eV and (−2/−3) 0.57 eV below HSE06's conduction-band bottom.", "At a charge of −2, with three unpaired electrons and 97% of the atoms' spin on one Co, it has 2 N at 1.83 Å, where C had 2 N at 1.19 Å, and lies 0.8 Å off the site, and 2 N atoms have moved 1.1 Å away from the defect's site. At a charge of 0, with three unpaired electrons and 67% of the atoms' spin on one Co, it has 3 N at 1.83 to 2.21 Å, where C had 2 N at 1.19 Å, and lies 1.1 Å off the site. At a charge of −3, with two unpaired electrons and 97% of the atoms' spin on one Co, it has 2 N at 1.90 Å, where C had 2 N at 1.19 Å, and lies 0.8 Å off the site, and 2 N atoms have moved 1.2 Å away from the defect's site. At a charge of +1, with two unpaired electrons and 75% of the atoms' spin on one Co, it has 3 N at 1.74 to 2.07 Å, where C had 2 N at 1.19 Å, and lies 1.1 Å off the site. At a charge of +2, with one unpaired electron and 90% of the atoms' spin on one Co and one N, it has 3 N at 1.92 to 2.10 Å, where C had 2 N at 1.19 Å, and lies 1.5 Å off the site.", "The defect's own relaxation in DD-RSH-CAM gained 2.90 eV at +3, 2.00 eV at +2, 0.49 eV at +1, 0.87 eV at 0, 0.59 eV at −1, 0.23 eV at −2 and 0.28 eV at −3.", "The following capture's numbers are only for information, and aren't settled, since one of its two states isn't counted as stable. At a charge of −2 the defect can capture a hole from the valence-band top, which frees 3.76 eV. The atoms then rearrange, by 10.5 amu^½ Å in mass-weighted distance, and give 1.30 eV to phonons, so the emission peaks at 2.46 eV. Of that relaxation, 0.04 eV is the correction for the cell's size, mostly for the ions' polarisation beyond it. The motion and its forces are only those within the cell. An atom moves by 1.5 Å or more, so that distance is too long if a like site lies nearer. By the forces that set off that motion, the phonons' mean energy is 70 meV, and so the Huang–Rhys factor is 18. That makes the band 0.71 eV wide at half its height in the cold, and 0.76 eV at 300 K. The two states' parabolas cross 1.2 eV up, which is the classical barrier to capture without light. Any error in DD-RSH-CAM's gap passes into these energies. This capture is at the level (−1/−2), 3.76 eV above the valence-band top and 3.71 eV below the conduction-band bottom. That isn't among the levels above, since the state at a charge of −1 misses being stable by 0.20 eV where it comes nearest. In that state, with two unpaired electrons and 80% of the atoms' spin on one Co, it has 2 N at 1.73 to 1.78 Å, where C had 2 N at 1.19 Å, and lies 0.6 Å off the site, and 2 N atoms have moved 0.8 Å away from the defect's site.", "Where Co has a partly filled d or f shell, its levels are less sure, since its starting structures and spins come from semilocal functionals, and a hybrid too can misplace such a shell. At a charge of +2 the host's own atoms have taken moments in the hybrid, which the runs without spin lack. That can make it far too stable, so these levels and energies can't be trusted.", "In r²SCAN another spin lay about as low at a charge of +1 and −1. The hybrid may not have been run with that spin, so such a charge may be more stable than it seems here.", "The functionals r²SCAN and HSE06 agree that this defect can turn positive (a donor level) or negative (an acceptor level), and that it is stable at a charge of +1, 0, −1, −2 and −3. A level counts here however deep it is, and needn't dope the crystal. Further charges may be stable in HSE06. The defect has no settled list of charges in DD-RSH-CAM. Of the levels that can be compared, (−1/−2) differs most: r²SCAN and HSE06 put it 65% and 55% of the way up their gaps, and differ by 10% of the gap. Levels that aren't settled in DD-RSH-CAM are left out of this comparison, and the functionals may differ more on those. These results aren't independent: each hybrid starts from r²SCAN's structures and spins and tries no other charge, and r²SCAN takes HSE06's band edges.", "Across a series of dopants on C's site in this crystal, r²SCAN, HSE06 and DD-RSH-CAM only partly agree on the trend of the levels that all three give as values. Among 9 dopants, 21 pairs of those levels have the same charges and lie at least 5% of the gap apart in some functional, and all three put 16 of these pairs in the same order. That leaves out any level that one of them doesn't settle, on which they may agree less. On whether a dopant can turn positive, negative, both or neither anywhere in the gap, they agree for 4 of the 6 whose stable charges all three give."]}, "run_times": {"this_property": ["Our DFT code, r²SCAN DFPT permittivity and Born charges with their ground state (14 atoms, 75 k-points, further k-points of its own for the field's response): 8 s on 16 vCPUs (AMD EPYC).", "Our DFT code, RPA@r²SCAN dielectric matrix at one q-point with its ground state (14 atoms, 6 k-points, 770 empty bands, 150 eV screening cutoff): 28 s on 16 vCPUs (AMD EPYC).", "Our DFT code, DD-RSH-CAM single point (14 atoms, 36 k-points): 24 s on 16 vCPUs (AMD EPYC).", "Our DFT code, DD-RSH-CAM's screened stand-in single point with band energies (14 atoms, 36 k-points, bands at 5 k-points): 42 s on 16 vCPUs (AMD EPYC).", "Our DFT code, r²SCAN single point (14 atoms, 75 k-points): 8 s on 4 vCPUs (AMD EPYC).", "Our DFT code, HSE06 single point with band energies (14 atoms, 36 k-points, bands at 5 k-points): 26 s on 16 vCPUs (AMD EPYC).", "Our DFT code, r²SCAN single point with band energies (14 atoms, 144 k-points, bands at 4 k-points): 12 s on 4 vCPUs (AMD EPYC).", "Our DFT code, r²SCAN DFPT Γ-point phonons, permittivity and Born charges with their ground state (14 atoms, 75 k-points, further k-points of its own for the field's response): 12 s on 16 vCPUs (AMD EPYC).", "pydefect, finite-size charge corrections, 61 runs: 1 to 4 s each on 4 vCPUs (AMD EPYC), summing to 2.4 min.", "Its runs, timed or not, include those on the perfect crystal, and the semilocal search for the defect's structures."]}}